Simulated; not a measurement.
{"series": "Guests making the same hops into vacancies of amorphous Co₅₀Ti₅₀: hop 2, between sites of Ti", "what_changes": "the guest", "about": "These values are gathered from the members' own records, and the series may have further members that aren't given here. A pair of members is compared in the methods that have both. The methods disagree on it if two put it in opposite orders, each by more than any stated margin, and it's otherwise too close to tell if one is within that margin. Signs are counted likewise. A percentage is null where the mean size is within the margin. Agreement between methods doesn't show that they're right.", "quantities": [{"quantity": "the energy of putting the guest on that site, against both elements, in eV", "methods_and_checks": ["Plane-wave PAW DFT, on paths that a learned potential proposed, in cells of 100 to 120 atoms that learned potentials quenched. The other methods are single points on them, and PBEsol's and RPBE's are scaled to their own volumes. This missed its check. In 14 cases in glasses of metals alone, changes between guests in the main method's mean activation over the host's own atom were set against those in measured activation energies of diffusion (Hahn et al., 1987; Dörner and Mehrer, 1991; Sharma et al., 1994; Faupel et al., 2003). They were off by a mean of 0.28 eV, or 99% of their measured size, and 3 of the 6 over 0.3 eV had the right sign. No barrier, binding, substitution energy or vacancy's energy was checked by itself. Sites differ, and one guest's barriers in one host scatter by a median 60% of their mean."], "members": [{"member": "Li"}, {"member": "Be"}, {"member": "B"}, {"member": "Na"}, {"member": "Mg"}, {"member": "Al"}, {"member": "Si"}, {"member": "K"}, {"member": "V"}, {"member": "Cr"}, {"member": "Mn"}, {"member": "Fe"}, {"member": "Co"}, {"member": "Cu"}, {"member": "Zn"}, {"member": "Ga"}, {"member": "Ge"}, {"member": "Y"}, {"member": "Zr"}, {"member": "Mo"}, {"member": "Ru"}, {"member": "Rh"}, {"member": "Pd"}, {"member": "Ag"}, {"member": "Sn"}, {"member": "Sb"}, {"member": "La"}, {"member": "Hf"}, {"member": "Ta"}, {"member": "W"}, {"member": "Re"}, {"member": "Ir"}, {"member": "Pt"}, {"member": "Au"}, {"member": "Bi"}]}, {"quantity": "the guest's binding to the vacancy, positive where they attract, in eV", "methods_and_checks": ["Plane-wave PAW DFT, on paths that a learned potential proposed, in cells of 100 to 120 atoms that learned potentials quenched. The other methods are single points on them, and PBEsol's and RPBE's are scaled to their own volumes. This missed its check. In 14 cases in glasses of metals alone, changes between guests in the main method's mean activation over the host's own atom were set against those in measured activation energies of diffusion (Hahn et al., 1987; Dörner and Mehrer, 1991; Sharma et al., 1994; Faupel et al., 2003). They were off by a mean of 0.28 eV, or 99% of their measured size, and 3 of the 6 over 0.3 eV had the right sign. No barrier, binding, substitution energy or vacancy's energy was checked by itself. Sites differ, and one guest's barriers in one host scatter by a median 60% of their mean."], "members": [{"member": "Li"}, {"member": "Be"}, {"member": "B"}, {"member": "Na"}, {"member": "Mg"}, {"member": "Al"}, {"member": "Si"}, {"member": "K"}, {"member": "V"}, {"member": "Cr"}, {"member": "Mn"}, {"member": "Fe"}, {"member": "Co"}, {"member": "Cu"}, {"member": "Zn"}, {"member": "Ga"}, {"member": "Ge"}, {"member": "Y"}, {"member": "Zr"}, {"member": "Mo"}, {"member": "Ru"}, {"member": "Rh"}, {"member": "Pd"}, {"member": "Ag"}, {"member": "Sn"}, {"member": "Sb"}, {"member": "La"}, {"member": "Hf"}, {"member": "Ta"}, {"member": "W"}, {"member": "Re"}, {"member": "Ir"}, {"member": "Pt"}, {"member": "Au"}, {"member": "Bi"}]}, {"quantity": "the hop's barrier, in eV", "methods_and_checks": ["Plane-wave PAW DFT, on paths that a learned potential proposed, in cells of 100 to 120 atoms that learned potentials quenched. The other methods are single points on them, and PBEsol's and RPBE's are scaled to their own volumes. This missed its check. In 14 cases in glasses of metals alone, changes between guests in the main method's mean activation over the host's own atom were set against those in measured activation energies of diffusion (Hahn et al., 1987; Dörner and Mehrer, 1991; Sharma et al., 1994; Faupel et al., 2003). They were off by a mean of 0.28 eV, or 99% of their measured size, and 3 of the 6 over 0.3 eV had the right sign. No barrier, binding, substitution energy or vacancy's energy was checked by itself. Sites differ, and one guest's barriers in one host scatter by a median 60% of their mean."], "members": [{"member": "Li"}, {"member": "Be"}, {"member": "B"}, {"member": "Na"}, {"member": "Mg"}, {"member": "Al"}, {"member": "Si"}, {"member": "K"}, {"member": "Ti"}, {"member": "V"}, {"member": "Cr"}, {"member": "Mn"}, {"member": "Fe"}, {"member": "Co"}, {"member": "Cu"}, {"member": "Zn"}, {"member": "Ga"}, {"member": "Ge"}, {"member": "Y"}, {"member": "Zr"}, {"member": "Mo"}, {"member": "Ru"}, {"member": "Rh"}, {"member": "Pd"}, {"member": "Ag"}, {"member": "Sn"}, {"member": "Sb"}, {"member": "La"}, {"member": "Hf"}, {"member": "Ta"}, {"member": "W"}, {"member": "Re"}, {"member": "Ir"}, {"member": "Pt"}, {"member": "Au"}, {"member": "Bi"}]}, {"quantity": "the energy of forming the vacancy beside the guest and making the hop, over that for the host's own atom, in eV", "methods_and_checks": ["Plane-wave PAW DFT, on paths that a learned potential proposed, in cells of 100 to 120 atoms that learned potentials quenched. The other methods are single points on them, and PBEsol's and RPBE's are scaled to their own volumes. This missed its check. In 14 cases in glasses of metals alone, changes between guests in the main method's mean activation over the host's own atom were set against those in measured activation energies of diffusion (Hahn et al., 1987; Dörner and Mehrer, 1991; Sharma et al., 1994; Faupel et al., 2003). They were off by a mean of 0.28 eV, or 99% of their measured size, and 3 of the 6 over 0.3 eV had the right sign. No barrier, binding, substitution energy or vacancy's energy was checked by itself. Sites differ, and one guest's barriers in one host scatter by a median 60% of their mean."], "members": [{"member": "Li"}, {"member": "Be"}, {"member": "B"}, {"member": "Na"}, {"member": "Mg"}, {"member": "Al"}, {"member": "Si"}, {"member": "K"}, {"member": "V"}, {"member": "Cr"}, {"member": "Mn"}, {"member": "Fe"}, {"member": "Co"}, {"member": "Cu"}, {"member": "Zn"}, {"member": "Ga"}, {"member": "Ge"}, {"member": "Y"}, {"member": "Zr"}, {"member": "Mo"}, {"member": "Ru"}, {"member": "Rh"}, {"member": "Pd"}, {"member": "Ag"}, {"member": "Sn"}, {"member": "Sb"}, {"member": "La"}, {"member": "Hf"}, {"member": "Ta"}, {"member": "W"}, {"member": "Re"}, {"member": "Ir"}, {"member": "Pt"}, {"member": "Au"}, {"member": "Bi"}]}]}